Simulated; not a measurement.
{"subject": "Diffusion of one Co adatom on Co(0001) with a quarter monolayer of Cl", "series": ["Adatoms on Co(0001) with a quarter monolayer of Cl, in which the adatom changes", "Co adatoms on Co(0001), with a quarter monolayer of an adsorbate, in which the adsorbate changes"], "substrate": "The cell has Co₆₄Cl₄ and one adatom, in 10.06 × 10.06 Å at 60°, and is 23.6 Å high. It was cut from the hcp crystal (a = 2.516 Å in RPBE, and r²SCAN+rVV10's c/a of 1.626), with close-packed rows along x, and its lowest 32 atoms are held. The added element's arrangement is a chosen model, p(2×2) and begun in the hcp hollows, and wasn't compared with others, such as mixed, clustered or misfitted ones. In RPBE the slab's moments of over 0.3 μB are all parallel. The clean slab was relaxed in each semilocal method, also from one random shake, which found nothing lower by over 0.02 eV. No other reconstruction was tried, whatever the real face does.", "method": {"RPBE": "Plane-wave PAW in the DFT code, with a cutoff of 420 eV (the middle of a smooth one), 3 × 3 k-points centred on Γ, Gaussian smearing of 0.15 eV extrapolated to zero, and a dipole correction. Spin is collinear, with a free moment. Each site and saddle is converged to 0.03 eV/Å on DFT's own forces, and each saddle's DFT curvature along its path is negative or nearly zero, unless a doubt says otherwise. Forces had an SCF tolerance of 1e-6 eV an atom, which is looser than the default. Each energy had the default, and the program's search for lower electronic states. In a magnetic slab that search keeps the order of the slab's moments.", "r²SCAN+rVV10": "Converged in the same way at its own lattice constant (-2.1%), with a cutoff of 510 eV. RPBE's points didn't give its barriers, so it had a search of its own, from those paths.", "search": "The learned potential PET-OMat-S v1.0.0, corrected to this case's 112 RPBE points, proposed the structures. From 9 unlike places it found 6 sites and traced 27 paths between sites. Exchange with the surface's atoms isn't covered. Every energy here is DFT's, but which sites a saddle joins, and the stability of each point in other directions, rest on that corrected potential.", "left_out": "The energies have no zero-point or thermal part, and no spin–orbit coupling. The cell is neutral, and the surface has no defects but those named."}, "known_errors": ["No measurement on a strained, capped, alloyed or partly covered metal was compared. Against 87 measured barriers on flat faces, mostly of metals, r²SCAN+rVV10's median error is 26% (0.08 eV), more often too high than too low, which misses our mark of 20%. Between cases that share an adatom or a substrate and differ by over 0.1 eV, it has the right order in 169 of 186 pairs, with a mean error of 47% of the mean difference. The measurements have errors too, and those of different laboratories sometimes differ severalfold. On the 67 that all three have, the median errors are 25% in r²SCAN+rVV10, 26% in PBEsol and 19% in RPBE.", "Against 26 measured adsorption energies of metal atoms, nearly all on metals, r²SCAN+rVV10's median error is 26% (0.53 eV; always guessing the measured median gives 15%), and it binds too strongly in 21. That misses our mark of 10%.", "A harder search from other starts, begun on another potential, was made for 24 random cases of this sort. It changed none of 31 barriers by over 0.03 eV, and 2 more had a value in only one of the searches. Rearranged structures are only met by chance, and it met one over 0.1 eV below the usual search's lowest in 1 of those cases. In one its lowest site was 1.6 eV (20%) higher.", "In 15 random cases on flat metals, two more layers with a finer k-mesh and more vacuum changed barriers by a mean of 0.01 eV (2% of their mean size) and at most 0.03 eV, and adsorption energies by a mean of 0.04 eV (1% or less of their mean size) and at most 0.14 eV. In 1 case the larger cell gave no barrier. In one more the two cells' lowest sites were unlike structures, 2.8 eV apart.", "In 11 random cases on flat metals, a wider cell changed barriers by a mean of 0.01 eV (3% of their mean size) and at most 0.07 eV, and adsorption energies by a mean of 0.04 eV (1% of their mean size) and at most 0.11 eV. In one more the two cells' lowest sites were unlike structures, 1.1 eV apart."], "meanings": "An adsorption energy is from the clean slab and the free atom, and is negative where the atom binds. A barrier for hopping is the highest saddle on the lowest route that was found from the adatom's lowest site to a copy of it, less that site's energy. A structure counts as rearranged, and not as a site, if an atom of the slab has left its place, or if the adatom lies over 2 Å below where it would touch the slab from above (by covalent radii). The capping Cl isn't counted in that height, so a site may lie between the caps or under them. At a site the Cl may have moved to the next hollow, but not off the slab.", "doubts": ["Some of these results are doubtful; see the notes after them."], "energies_eV": {"barrier for hopping, in the easiest direction": {"RPBE": 0.533, "r²SCAN+rVV10": 0.219}, "adsorption energy": {"RPBE": -3.406, "r²SCAN+rVV10": -3.83}, "adsorption energy in the rearranged structure": {"RPBE": -3.585}}, "routes_in_RPBE": {"barrier for hopping, in the easiest direction": "Routes of this height span the whole plane. On the corrected potential one of them has 7 moves, of 0.2, 1.2, 0.1, 1.3, 0.2, 1.2 and 2.5 Å, and advances by (-2.5, 4.4) Å. A move of under 0.3 Å is the surface's own rearrangement, such as a dimer's flip."}, "sites_and_saddles_in_RPBE": {"lowest site": {"nearest_neighbours_A": "2 Cl at 2.20, 1 Co at 2.30, 1 Co at 2.31", "height_over_the_clean_slab's_outermost_atom_A": -0.04, "most_displaced_atom_of_the_slab": "Cl, by 1.49 Å, with its neighbours 1 Co at 2.20, 1 Co at 2.39 Å", "adatom's_Bader_charge_e": 0.53, "adatom's_Hirshfeld_moment_muB_along_the_top_layer's": 1.88, "change_in_the_work_function_eV": 0.09, "atoms_around_the_adatom_A": "Co 0.00 0.00 0.00; Cl 1.70 -1.22 0.67; Cl -1.73 1.20 0.67; Co 0.64 1.12 -1.90; Co -0.67 -1.14 -1.90; Co 1.86 -1.13 -1.72; Co -1.89 1.08 -1.72; Co 3.10 1.08 -1.83; Co -0.66 3.25 -1.90; Co -3.19 -1.10 -1.84; Co 0.59 -3.29 -1.91; Co 0.61 -0.39 -3.82; Cl -3.21 -2.61 0.04; Co 1.84 3.25 -1.92"}, "saddle of the hop": {"energy_over_the_lowest_site_eV": 0.533, "nearest_neighbours_A": "1 Cl at 2.24, 1 Co at 2.29, 1 Cl at 2.32, 1 Cl at 2.48, 1 Co at 2.64, 1 Co at 2.70", "height_over_the_clean_slab's_outermost_atom_A": 0.07, "most_displaced_atom_of_the_slab": "Cl, by 1.91 Å, with its neighbours 1 Co at 2.32, 1 Co at 2.37 Å", "adatom's_Bader_charge_e": 0.67, "adatom's_Hirshfeld_moment_muB_along_the_top_layer's": 2.08, "change_in_the_work_function_eV": 0.13, "adatom's_rough_share_of_the_motion_along_the_path": 0.43, "atoms_around_the_adatom_A": "Co 0.00 0.00 0.00; Cl -1.55 1.52 0.56; Co -0.82 -0.46 -2.09; Cl 0.35 -2.24 0.51; Cl 2.39 0.66 0.16; Co 1.76 -0.42 -1.92; Co 0.47 1.75 -1.99; Co 0.47 -2.60 -1.83; Co -2.02 1.73 -1.83; Co -2.03 -2.60 -2.01; Co -3.30 -0.43 -2.01; Co 3.00 1.76 -1.92; Co 0.49 0.30 -3.96"}, "other site 1": {"energy_over_the_lowest_site_eV": 0.069, "nearest_neighbours_A": "1 Cl at 2.20, 1 Cl at 2.21, 1 Co at 2.30, 1 Co at 2.31, 1 Co at 2.74", "height_over_the_clean_slab's_outermost_atom_A": -0.04, "most_displaced_atom_of_the_slab": "Cl, by 1.51 Å, with its neighbours 1 Co at 2.20, 1 Co at 2.40 Å", "adatom's_Bader_charge_e": 0.53, "adatom's_Hirshfeld_moment_muB_along_the_top_layer's": 1.88, "change_in_the_work_function_eV": 0.11, "atoms_around_the_adatom_A": "Co 0.00 0.00 0.00; Cl 1.90 -0.88 0.67; Cl -1.91 0.90 0.67; Co 0.68 1.10 -1.90; Co -0.63 -1.13 -1.90; Co -1.86 1.06 -1.71; Co 1.93 -1.10 -1.71; Co -0.63 3.26 -1.83; Co -3.12 -1.11 -1.90; Co 0.66 -3.31 -1.84; Co 3.18 1.08 -1.90; Co 0.68 -0.39 -3.82; Cl 0.63 4.04 0.05; Cl -0.58 -4.08 0.05; Co 1.90 3.23 -1.83; Co -1.85 -3.27 -1.83"}, "rearranged structure": {"energy_over_the_lowest_site_eV": -0.18, "nearest_neighbours_A": "1 Cl at 2.12, 3 Co at 2.32", "height_over_the_clean_slab's_outermost_atom_A": -0.12, "most_displaced_atom_of_the_slab": "Cl, by 2.00 Å, with its neighbours 1 Co at 2.12 Å", "adatom's_Bader_charge_e": 0.41, "adatom's_Hirshfeld_moment_muB_along_the_top_layer's": 2.08, "change_in_the_work_function_eV": 0.78, "atoms_around_the_adatom_A": "Co 0.00 0.00 0.00; Cl 0.00 -0.01 2.12; Co -1.28 -0.74 -1.78; Co 1.28 -0.74 -1.78; Co 0.00 1.48 -1.78; Co 0.00 -2.86 -1.81; Co -2.48 1.43 -1.81; Co 2.48 1.43 -1.81; Co 0.00 0.00 -3.75"}}, "in_the_other_searches": {"r²SCAN+rVV10": {"lowest site": {"nearest_neighbours_A": "1 Cl at 2.19, 2 Co at 2.23, 1 Co at 2.53, 1 Co at 2.67", "size_of_the_adatom's_moment_muB": 2.16}, "saddle of the easiest hop": {"nearest_neighbours_A": "1 Cl at 2.16, 1 Co at 2.21, 1 Co at 2.28, 1 Co at 2.43", "size_of_the_adatom's_moment_muB": 2.21}}}, "clean_surface": {"work_function_eV": {"RPBE": 4.94, "r²SCAN+rVV10": 5.08}, "largest_Hirshfeld_moment_of_an_atom_muB": {"RPBE": 1.83, "r²SCAN+rVV10": 1.88}}, "free_atom": {"moment_muB": {"RPBE": 3.0, "r²SCAN+rVV10": 3.0}}, "notes_on_the_results": {"doubts": ["In RPBE another search's lowest site relaxed into a rearranged structure, 0.18 eV under its own. So its barriers are those of a metastable adatom.", "RPBE converged on a lower saddle than the one given, which the search's last paths don't include, so it may have missed a lower route.", "The search met a structure in which the atom has gone beneath the surface, or displaced or reacted with its atoms, and which is 0.18 eV lower in RPBE and 0.07 eV lower in r²SCAN+rVV10. So any barriers are those of a metastable adatom, and the barrier to that structure, which wasn't calculated, may be lower.", "In RPBE and r²SCAN+rVV10 a path between sites that is lower than the hop leads down into a rearranged structure, on the corrected potential. It wasn't counted as a hop, so the atom may well sink or react before it hops, and no rates are given.", "The separate search in r²SCAN+rVV10 gave a lower barrier for hopping in the easiest direction. Its saddle isn't quite RPBE's, so the difference may be a missed path's, and not the functional's."]}, "run_times": ["r²SCAN+rVV10 relaxation of a bulk metal in the DFT code (2 atoms): 14 s on 8 vCPUs (AMD EPYC).", "r²SCAN+rVV10 relaxation of a clean slab (68 atoms): 327 s on 16 vCPUs (AMD EPYC).", "RPBE relaxation of a bulk metal in the DFT code (2 atoms): 13 s on 8 vCPUs (AMD EPYC).", "RPBE relaxation of a clean slab, 2 runs (68 atoms): 40 to 719 s each on 16 vCPUs (AMD EPYC, Intel Xeon).", "search for sites and paths on the learned potential PET-OMat-S v1.0.0 (69 atoms): 373 s on 8 vCPUs (AMD EPYC).", "RPBE single points that steer the search in the DFT code, 25 runs (69 atoms): 78 to 266 s each on 16 vCPUs (AMD EPYC, AMD EPYC 9755, Intel Xeon, Intel Xeon 6975P-C).", "search for sites and paths on the learned potential PET-OMat-S v1.0.0, corrected to the DFT points so far, 3 runs (69 atoms): 402 to 732 s each on 8 vCPUs (Intel Xeon).", "RPBE points that settle a minimum, and its search for lower states, in the DFT code, 6 runs (69 atoms): 288 to 1,011 s each on 16 vCPUs (AMD EPYC, AMD EPYC 9755, Intel Xeon 6975P-C).", "RPBE points that settle a saddle, and its search for lower states, in the DFT code, 7 runs (69 atoms): 370 to 2,312 s each on 16 vCPUs (Intel Xeon, Intel Xeon 6975P-C).", "search for sites and paths on the learned potential PET-OMat-S v1.0.0, corrected to the DFT points so far, 21 runs (69 atoms): 262 to 3,725 s each on 16 vCPUs (AMD EPYC, Intel Xeon).", "RPBE single point of a clean slab, with the search for lower states, in the DFT code (68 atoms): 711 s on 16 vCPUs (Intel Xeon).", "RPBE states of a free atom in the DFT code (1 atoms): 30 s on 8 vCPUs (AMD EPYC).", "r²SCAN+rVV10 single point of a clean slab, with the search for lower states, in the DFT code (68 atoms): 978 s on 16 vCPUs (Intel Xeon).", "r²SCAN+rVV10 states of a free atom in the DFT code (1 atoms): 152 s on 8 vCPUs (AMD EPYC).", "r²SCAN+rVV10 points that settle a minimum, and its search for lower states, in the DFT code, 16 runs (69 atoms): 458 to 2,097 s each on 16 vCPUs (AMD EPYC, Intel Xeon, Intel Xeon 6975P-C).", "r²SCAN+rVV10 points that settle a saddle, and its search for lower states, in the DFT code, 20 runs (69 atoms): 503 to 4,283 s each on 16 vCPUs (AMD EPYC, Intel Xeon, Intel Xeon 6975P-C).", "r²SCAN+rVV10 single points that steer the search in the DFT code, 50 runs (69 atoms): 86 to 815 s each on 16 vCPUs (AMD EPYC, AMD EPYC 9755, Intel Xeon, Intel Xeon 6975P-C).", "RPBE points that settle a minimum, and its search for lower states, in the DFT code (69 atoms): 75 s on one H100."]}